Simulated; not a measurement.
{"title": "Selective deposition: the packing of a layer of IMe [1,3-dimethylimidazol-2-ylidene] on bare W(110)", "series": [{"series": "Selective deposition: a layer of IMe [1,3-dimethylimidazol-2-ylidene] on each surface", "what_changes": "the surface"}, {"series": "Selective deposition: a layer of each inhibitor on bare W(110)", "what_changes": "the inhibitor"}], "layer": "a layer of C₅H₇N₂ from IMe, held by C–W bonds", "equation": "IMe → C₅H₇N₂* + ½ H₂", "notation": "A star marks what is bound to the surface.", "method": {"slab": "The slab was cut from the bulk crystal, with 4 atomic layers. The lowest 2 are held at the bulk's places. Its pattern was then repeated in a wider cell. For this record DFT relaxed all but the 42 held atoms of the slab's 84 (W₈₄), in a periodic cell of 12.94 by 12.94 Å at 118° (1.48 nm²) that is 25 Å high.", "dft": "Plane-wave PAW DFT, with a cutoff of 510 eV (around which the plane waves fade out), a 2×2 mesh of k-points shifted from Γ by 0.5 and 0.5 of a step, Gaussian smearing of 0.2 eV and a dipole correction. Each gas is one molecule in a box, at the same cutoff. Structures were converged on r²SCAN+rVV10's own forces, nearly always to 0.04 eV/Å, and to 0.1 unless a doubt says otherwise, by our optimiser, in which a learned potential only chooses the next point. Each energy is then a single point with a search for lower electronic states, magnetic ones included. The values in optB88-vdW, rev-vdW-DF2 and RPBE are such single points on r²SCAN+rVV10's structures, and not those methods' own minima or saddles. RPBE has no dispersion term, so can put a state that dispersion binds, as it does a large adsorbed molecule, far too high.", "form": "Its form is the product of a first reaction on the clean face: scission of one of its C–H bonds. Our rule on r²SCAN+rVV10's rates picked it as the likeliest to last, of the forms that were calculated. The hydrogen that it leaves on the face is taken to go as H₂, with no barrier calculated. The fragment may well go on to lose more, which this layer leaves out.", "search": "Molecules were added one at a time, from 597 starts in all, which the potential PET-MAD (PET-MAD-S 1.6, learned from r²SCAN without spin), with D3(BJ) added, relaxed and ranked. The molecules could change their sites, and evenly spaced starts were tried too. The best were also annealed from 450 K with a second learned potential. At each listed coverage DFT took a few steps from the best few of each search, and relaxed the lowest. A lower packing may exist."}, "known_errors": ["This method's transition states missed our check against measurements: r²SCAN+rVV10 put 18 of 19, mostly of small molecules on silicon and metals, lower against the gas than experiments do, and was off by 0.38 eV on average (76% of their mean size, or 3.7 decades in a rate at 250 °C), and rev-vdW-DF2 by 0.30 eV (59%). A second check judged r²SCAN+rVV10's mean errors by pass marks that we fixed beforehand. Its measurements are mostly of small molecules, and its desorptions mostly of weakly bound ones, near 200 K. The 55 free-energy barriers to desorption from metals were 22% off, mostly too high, which passes, but is no better than guessing one value for all (rev-vdW-DF2 was 30% off, mostly too low, and misses). Without Au and Ag r²SCAN+rVV10's error is 32%, which would miss. The 31 on bare oxides and graphite were 18% off, which passes (rev-vdW-DF2 was 29% off, and misses). The 20 prefactors of desorption were 1.5 decades off, mostly too high, which only just passes, but is no better than guessing one value for all. The 16 free-energy barriers to a first reaction on metals were 26% off, mostly too low, which misses (rev-vdW-DF2 was 26% off, mostly too low, and misses). The 14 free-energy barriers to a layer's decomposition on metals were 51% off, mostly too high, which misses, and is no better than guessing one value for all (rev-vdW-DF2 was 50% off, and misses). The worst was four times too high, in a perfect layer that left its fragments no free site, and 3 more layers gave no value. The 10 chances that a precursor reacts at a collision were 4.2 decades off, too high in 8, which misses, and is no better than guessing one value for all (rev-vdW-DF2 was 4.0 decades off, too high in 8, and misses). About half of those references are our estimates from the dose that saturates a face, whereas the calculation is for its best site. The 12 chances that H₂ or CH₄ reacts at a collision with a metal were 1.6 decades off, too high in 12, which passes (rev-vdW-DF2 was 1.0 decades off, too high in 10, and passes). The 43 full layers' densities were 27% off, which misses. On metals the outcome was right for 42 of 43 molecules that react on heating, and 18 of 27 that leave whole, which misses. Another 5 of its slowest cases hadn't ended. No rate was checked for a precursor of Mo, Ru or Hf, on a native oxide, or for any precursor on a layer.", "Of 30 random early layers that were searched again, twice as hard and from another seed, 28 (nine on conductors) were compared in r²SCAN+rVV10, as the other two had since been given another form. The full layer's count changed in 10 (36%), by one molecule in seven and by two in three, so its density is rough. At the same coverage the mean energy of adding moved by 0.05 eV on average (4% of its mean size), either way. The first molecule's moved by over 0.1 eV in five, and by 0.69 eV (32%) at most.", "Every molecule takes one form, that of the first on the clean face, and counts only if it lies about as close to the face as that. Later reactions, such as further bonds to the face or cross-links, are left out, as are the barriers to adding each molecule. The cell holds a whole number of molecules, so the density comes in steps of 0.67 per nm². A real layer has disorder and gaps that so small a cell can't show.", "Energies are electronic ones, extrapolated to no smearing, with no zero-point, thermal or entropy terms and no spin–orbit coupling. They hold for this slab and coverage, and the slab's size wasn't varied for this case.", "These are calculated steps on ideal slabs, and no forecast of whether or where a film grows, even where the methods agree. A rule that we built on such steps called 22 of 50 published cases of selective deposition rightly (44%), where always saying “no selectivity” gets 25."], "coverages": {"about": "An energy of adding is the equation's, for each molecule that was added since the row before, and is negative where that is favourable. Heights are those of each molecule's top atom above the clean face's four highest heavy atoms. The hidden share and the widest opening (a circle's diameter) are of the molecules' van der Waals spheres, seen from straight above. The spacing is the mean distance to the nearest molecule's foot. Charges are Bader's, for each molecule's largest fragment. All but the energies are r²SCAN+rVV10's.", "in_order": [{"molecules": 0, "per_nm2": 0.0, "dipole_e_Å": 0.07, "work_function_eV": 4.96}, {"molecules": 1, "per_nm2": 0.7, "energy_of_adding_eV": {"r²SCAN+rVV10": -3.41, "rev-vdW-DF2": -3.02, "optB88-vdW": -2.8, "RPBE": -1.19}, "bonds_to_the_face": {"C–W": {"for_each_molecule": 8.0, "mean_Å": 2.38}, "N–W": {"for_each_molecule": 2.0, "mean_Å": 2.16}}, "heights_Å": [4.2], "spacing_Å": 12.9, "hidden_share": 0.25, "widest_opening_Å": 7.9, "charge_e": -1.49, "dipole_e_Å": 0.84, "work_function_eV": 4.01}, {"molecules": 2, "per_nm2": 1.3, "bonds_to_the_face": {"C–W": {"for_each_molecule": 8.0, "mean_Å": 2.37}, "N–W": {"for_each_molecule": 2.0, "mean_Å": 2.17}}, "heights_Å": [4.2, 4.2], "spacing_Å": 6.9, "hidden_share": 0.51, "widest_opening_Å": 5.5, "charge_e": -1.59, "dipole_e_Å": 1.42, "work_function_eV": 3.31}, {"molecules": 3, "per_nm2": 2.0, "bonds_to_the_face": {"C–W": {"for_each_molecule": 7.3, "mean_Å": 2.38}, "N–W": {"for_each_molecule": 2.0, "mean_Å": 2.25}}, "heights_Å": [4.1, 4.2, 4.2], "spacing_Å": 6.4, "hidden_share": 0.73, "widest_opening_Å": 3.2, "charge_e": -1.48, "dipole_e_Å": 1.93, "work_function_eV": 2.69}, {"molecules": 4, "per_nm2": 2.7, "bonds_to_the_face": {"C–W": {"for_each_molecule": 4.8, "mean_Å": 2.34}, "N–W": {"for_each_molecule": 1.0, "mean_Å": 2.29}}, "heights_Å": [4.1, 4.2, 5.0, 5.4], "spacing_Å": 4.8, "hidden_share": 0.88, "widest_opening_Å": 2.3, "charge_e": -1.08, "dipole_e_Å": 2.31, "work_function_eV": 2.23}, {"molecules": 5, "per_nm2": 3.4, "is": "the full layer", "bonds_to_the_face": {"C–W": {"for_each_molecule": 2.8, "mean_Å": 2.29}}, "heights_Å": [5.2, 5.3, 5.3, 5.3, 5.5], "spacing_Å": 4.7, "hidden_share": 0.92, "widest_opening_Å": 1.5, "charge_e": -0.72, "dipole_e_Å": 2.57, "work_function_eV": 1.91}, {"molecules": 6, "per_nm2": 4.0, "is": "one more than the full layer", "bonds_to_the_face": {"C–W": {"for_each_molecule": 2.5, "mean_Å": 2.26}}, "heights_Å": [5.3, 5.3, 5.4, 5.4, 5.4, 5.5], "spacing_Å": 4.4, "hidden_share": 1.0, "widest_opening_Å": 0.1, "charge_e": -0.68, "dipole_e_Å": 2.67, "work_function_eV": 1.79}]}, "full_layer": {"criterion": "By our own criterion the layer is full once further molecules would each gain over 2.0 eV less than the first, on average. That is, roughly and within bounds of our own, how much more weakly a molecule could bind and still be taken up and stay at 200 °C.", "molecules": 5, "per_nm2": 3.4, "count_by_each_method_among_the_listed_coverages": {"r²SCAN+rVV10": 5, "rev-vdW-DF2": 5, "optB88-vdW": 6, "RPBE": 5}}, "values": [{"quantity": "the energy of adding the first molecule", "eV": {"r²SCAN+rVV10": -3.41, "rev-vdW-DF2": -3.02, "optB88-vdW": -2.8, "RPBE": -1.19}, "agreement": "The slab's 3 methods with dispersion agree on the sign, and span 0.61 eV, or 18% of r²SCAN+rVV10's value. RPBE, without dispersion, has the same sign as r²SCAN+rVV10."}, {"quantity": "the mean energy of adding a molecule, up to the full layer", "eV": {"r²SCAN+rVV10": -2.51, "rev-vdW-DF2": -2.29, "optB88-vdW": -2.3, "RPBE": -0.59}, "agreement": "The slab's 3 methods with dispersion agree on the sign, and span 0.22 eV, or 9% of r²SCAN+rVV10's value. RPBE, without dispersion, has the same sign as r²SCAN+rVV10."}], "notes": ["On a 3×3 mesh of k-points, r²SCAN+rVV10 moves the first molecule's energy by -0.12 eV (3%).", "On a 3×3 mesh of k-points, r²SCAN+rVV10 moves the full layer's mean energy by -0.01 eV (1%)."], "structure": {"about": "The full layer as r²SCAN+rVV10 relaxed it, in Å, without the hydrogens on carbon. The vacuum lies along +z.", "cell_in_the_plane": [[12.94, 0.0], [-5.99, 11.47]], "molecules": ["C -2.17 10.39 14.67; N -2.57 11.56 15.44; C -2.30 11.77 16.77; C -2.63 13.06 17.04; N -3.09 13.61 15.85; C -3.37 15.02 15.71; C -3.03 12.70 14.83", "C 6.34 2.72 14.62; N 6.04 3.92 15.38; C 6.23 4.11 16.72; C 5.78 5.36 17.01; N 5.31 5.90 15.83; C 4.72 7.20 15.73; C 5.46 5.02 14.78", "C 3.33 10.07 14.57; N 3.09 11.35 15.25; C 2.71 11.44 16.57; C 2.84 12.74 16.93; N 3.30 13.42 15.82; C 3.46 14.86 15.83; C 3.47 12.58 14.73", "C -0.31 2.73 15.00; N -0.41 4.04 15.64; C -0.46 4.23 17.00; C -0.54 5.56 17.21; N -0.54 6.16 15.97; C -0.56 7.59 15.78; C -0.46 5.22 14.96", "C -4.15 6.59 14.62; N -4.47 7.80 15.36; C -4.24 8.02 16.69; C -4.77 9.24 16.98; N -5.32 9.73 15.82; C -5.94 11.02 15.71; C -5.14 8.85 14.76"], "atoms_of_the_face_that_they_are_bonded_to": "W -0.76 10.89 12.67; W 5.06 2.18 12.67; W 4.84 4.96 12.72; W 1.98 9.26 12.67; W 7.49 3.28 12.66; W 7.40 6.00 12.70; W 4.44 10.37 12.64; W 10.18 1.63 12.74; W -3.09 7.09 12.66; W 7.17 8.78 12.70; W -0.22 2.71 12.77; W -0.38 5.45 12.78; W -3.23 9.84 12.75; W 2.53 1.14 12.70"}, "run_times": ["search for a layer's packing with the learned potential PET-MAD and D3(BJ), 7 runs (98 to 182 atoms): 143 to 836 s each on 32 vCPUs (AMD EPYC, Intel Xeon).", "r²SCAN+rVV10 relaxation, with the learned potential PET-MAD choosing the steps, 4 runs (84 to 140 atoms): 91 to 584 s each on 16 vCPUs (AMD EPYC, Intel Xeon).", "r²SCAN+rVV10 single point, with a search for lower electronic states, 12 runs (84 to 182 atoms): 608 to 1,931 s each on 16 vCPUs (AMD EPYC, Intel Xeon).", "anneals by molecular dynamics, and relaxations with a learned potential, and not DFT, 7 runs (98 to 182 atoms): 40 to 100 s each on one shared H100.", "r²SCAN+rVV10 start of a relaxation, with the learned potential PET-MAD choosing the steps, 35 runs (98 to 182 atoms): 141 to 1,120 s each on 16 vCPUs (AMD EPYC, Intel Xeon).", "r²SCAN+rVV10 relaxation of a molecule in the DFT code, with the learned potential PET-MAD choosing the steps, 2 runs (2 to 15 atoms): 13 to 38 s each on 8 vCPUs (AMD EPYC, Intel Xeon).", "r²SCAN+rVV10 single point of a molecule in the DFT code, with a search for lower electronic states, 2 runs (2 to 15 atoms): 14 to 89 s each on 8 vCPUs (AMD EPYC, Intel Xeon).", "search for a layer's weakest molecule with the learned potential PET-MAD and D3(BJ) (154 atoms): 57 s on 16 vCPUs (AMD EPYC).", "rev-vdW-DF2 single point, with a search for lower electronic states, 8 runs (84 to 168 atoms): 396 to 4,246 s each on 16 vCPUs (AMD EPYC, Intel Xeon).", "optB88-vdW single point, with a search for lower electronic states, 8 runs (84 to 168 atoms): 438 to 3,768 s each on 16 vCPUs (AMD EPYC, Intel Xeon).", "RPBE single point, with a search for lower electronic states, 8 runs (84 to 168 atoms): 375 to 1,693 s each on 16 vCPUs (AMD EPYC, Intel Xeon).", "rev-vdW-DF2 single point of a molecule in the DFT code, with a search for lower electronic states, 2 runs (2 to 15 atoms): 14 to 24 s each on 8 vCPUs (AMD EPYC).", "optB88-vdW single point of a molecule in the DFT code, with a search for lower electronic states, 2 runs (2 to 15 atoms): 14 to 25 s each on 8 vCPUs (AMD EPYC).", "RPBE single point of a molecule in the DFT code, with a search for lower electronic states, 2 runs (2 to 15 atoms): 7 to 17 s each on 8 vCPUs (AMD EPYC).", "r²SCAN+rVV10 single point, with a search for lower electronic states (154 atoms): 678 s on 32 vCPUs (AMD EPYC)."]}